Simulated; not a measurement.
{"formula": "Cd2AsBr", "space_group": "I-42d", "property": "orbital make-up of the electronic states", "method": {"name": "r²SCAN+rVV10, with Löwdin's projections of the states", "program": "our DFT code", "known_error": "In our tests on 61 crystals, our DFT code and VASP agreed within 0.05 eV on a centre and 1 point on a share nine times in ten, but another choice of orbitals often changes a share by 10 to 60% of itself, and typically moves a centre by 0.1 eV, or by 0.3 for an early metal's d and 0.7 for a metal's p."}, "notes": ["Our DFT code projects the states on free atoms' orbitals, made orthogonal by Löwdin's method, and our own script averages over energy, so counts and shares are approximate.", "A shell's centre is the mean energy of the middle 80% of its filled states, over all its element's atoms, and its marks are the means around their 10% and 90% points. Its count includes its share of the bonds, so a formally empty shell has one too.", "In our tests against measurement (in arXiv:1505.05245 and arXiv:2007.11150), r²SCAN put the d states of Zn and Cd 1.6 to 3.2 eV too high.", "Energies are from the valence-band top, and states are counted down to −17 eV. A shell may have gaps between its marks, so its centre is a mean and needn't be a level. Weight in a distant band can pull a mark far out, and the centre too.", "The shares of the highest filled and the lowest empty state are means over any states that are degenerate with them. Those within 0.3 eV can differ, since a flatter band nearby can outweigh that state.", "These states are calculated without spin–orbit coupling, which would split Br 4p."], "caution": "Some of these results are doubtful; see the notes after them.", "values": {"filled_shells": {"Cd 4d": {"electrons_per_atom": 10.0, "centre_eV": -7.99, "lower_mark_eV": -8.2, "upper_mark_eV": -7.6}, "As 4s": {"electrons_per_atom": 1.8, "centre_eV": -9.85, "lower_mark_eV": -10.7, "upper_mark_eV": -5.9}, "As 4p": {"electrons_per_atom": 4.6, "centre_eV": -1.28, "lower_mark_eV": -4.5, "upper_mark_eV": -0.2}, "Br 4p": {"electrons_per_atom": 5.7, "centre_eV": -3.31, "lower_mark_eV": -4.4, "upper_mark_eV": -1.7}}, "shares_within_0.3_eV_of_the_valence_band_top_percent": {"As 4p": 81, "Br 4p": 7, "Cd 4d": 4, "the rest": 8}, "shares_within_0.3_eV_of_the_conduction_band_bottom_percent": {"As 4s": 20, "As 4p": 7, "Br 4p": 3, "Cd 4d": 1, "the rest": 69}, "shares_of_the_highest_filled_state_percent": {"As 4p": 75, "Br 4p": 13, "Cd 4d": 4, "the rest": 7}, "shares_of_the_lowest_empty_state_percent": {"As 4s": 23, "Cd 4d": 1, "the rest": 76}}, "structure": {"cell": {"a": 6.155, "c": 12.921}, "sites": [["Cd", "8d", 0.1991, 0.25, 0.125], ["As", "4a", 0, 0, 0], ["Br", "4b", 0, 0, 0.5]], "relaxed_in": "r²SCAN+rVV10", "starting_structure": "a calculated one from the Alexandria database"}, "ground_state": {"method": "r²SCAN+rVV10", "program": "our DFT code", "energy_above_hull_meV_per_atom": 48, "magnetic_order": "none"}, "notes_on_the_results": {"notes": ["At the conduction-band bottom the band is so light that few k-points lie near it, so the shares within 0.3 eV of it may be off by 10 points.", "The rest of the states lies in shells that aren't named, such as most elements' outer s, or in no orbital, as between the atoms. At the conduction-band bottom it is so large that the named shells are a poor description. Most metals' empty p shells aren't projected on, so their neighbours' counts and shares take in part of that weight.", "The remaining notes are on the crystal's structure and ground state.", "At its size, the gap in r²SCAN+rVV10 is typically 20 to 40% too narrow, by our tests, and can be under half the real one."]}, "run_times": {"this_property": ["Our DFT code, r²SCAN+rVV10 single point with density of states (8 atoms, 6×6×6 k-mesh, 10×10×10 k-mesh for the density of states): 40 s on 16 vCPUs (Intel Xeon)."]}}